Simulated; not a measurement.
{"formula": "FeCO3", "space_group": "R-3c", "property": "the electronic and static permittivities, Born charges and optical vibrations at Γ", "method": {"name": "the dielectric response, starting from the crystal as relaxed in revPBE+D3", "program": "our DFT code", "run_in": "revPBE+D3", "as_run": ["Our DFT code calculated the response to a field and the vibrations at Γ by perturbation theory in revPBE+D3, for the relaxed crystal, in its magnetic order and averaged over that order's domains."], "by_quantity": ["birefringence: revPBE+D3, of the electrons alone, at long wavelengths; in size", "refractive index: revPBE+D3, of the electrons alone, at long wavelengths"], "in_general": "Perturbation theory gives the electronic permittivity and, except in most magnets, the Born charges. Where it can't take the ground state's functional, another stands in. Harmonic vibrations give the ions' part. Against measurements, r²SCAN's electronic permittivity was typically 5% off (HSE06's 2%), at worst 31% high or 66% low, and the top frequency 3%. Across 120 crystals, r²SCAN's static permittivity was typically 4% off below 20, and 21% above. Our DFT code gives the electrons' response and force constants. A repeat uses VASP. Our own scripts take slopes where runs give only forces or Berry phases, impose symmetry and sum rules, find the modes, and apply Gonze and Lee's formulas.", "caveats": ["In our tests r²SCAN's ε∞ was 7% above measurement in GaAs, but 29% in Cu₂O, whose band edge has d states."]}, "notes": ["Our DFT code calculated the response to a field and the vibrations at Γ by perturbation theory in revPBE+D3, for the relaxed crystal, in its magnetic order and averaged over that order's domains."], "caution": "Some of these results are doubtful; see the notes after them.", "values": {"electronic_permittivity": 6.54, "static_permittivity": 11.7, "refractive_index": 2.558, "birefringence": 0.171, "lowest_optical_vibration_at_Γ_in_cm⁻¹": 177, "highest_vibration_at_Γ_without_the_longitudinal_shift_in_cm⁻¹": 1350, "highest_vibration_at_Γ_with_the_longitudinal_shift_in_cm⁻¹": 1446}, "structure": {"cell": {"a": 4.712, "c": 15.241}, "sites": [["Fe", "6b", 0, 0, 0], ["C", "6a", 0, 0, 0.25], ["O", "18e", 0.2751, 0, 0.25]], "relaxed_in": "revPBE+D3", "starting_structure": "a measured one from the Crystallography Open Database"}, "notes_on_the_results": {"notes": ["Electronic permittivity ε∞, with the ions held: 6.83 in the plane of a and b and 5.97 along c, with a mean of 6.54. Well below the gap and above the vibrations, the mean gives a refractive index of 2.558, and the birefringence is 0.171, with the lower index for a field along c. In revPBE+D3, whose gaps are usually too narrow, the least direct gap is only 0.41 eV, so the index and the figures that follow from it may be too large. In our tests r²SCAN's ε∞ was 7% above measurement in GaAs, but 29% in Cu₂O, whose band edge has d states.", "Born charges in e, as means over directions: Fe +2.50, C +2.45 (principal values +0.24, +3.55 and +3.55), O −1.65 (principal values −2.84, −1.43 and −0.68).", "Static permittivity, with the ions free and the cell held: 12.5 in the plane of a and b and 10.1 along c, with a mean of 11.7. Of the 5.15 that the ions add to the mean, 1.79 comes from the vibration at 292 cm⁻¹ (kinetic energy 63% O and 31% Fe), 1.18 from that at 203 cm⁻¹ (55% O and 44% Fe) and 1.11 from that at 177 cm⁻¹ (55% O and 39% Fe). The polar vibrations' mean frequency, weighted by what each adds and taken over inverse squares, is 237 cm⁻¹.", "Optical vibrations at Γ, without the longitudinal shift, run from 177 to 1350 cm⁻¹, and number 27. The lowest one's kinetic energy is 55% O and 39% Fe, and the highest one's 74% C and 26% O. With the field that a long polar wave brings, the highest frequency in any direction is 1446 cm⁻¹."], "on_the_method": {"caveats": ["In revPBE+D3, whose gaps are usually too narrow, the least direct gap is only 0.41 eV, so the index and the figures that follow from it may be too large.", "D3's coefficients change steeply with this crystal's size, which may have given it a false cell, energy, modulus or magnetic order."]}}, "run_times": {"this_calculation": ["Our DFT code, revPBE+D3 DFPT Γ-point phonons, permittivity and Born charges with their ground state (20 atoms, 200 k-points, 800-point k-mesh for the field's response in a reduced basis, spin-polarised): 24 min on 16 vCPUs (AMD EPYC)."]}}